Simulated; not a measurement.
{"material": "amorphous La₀.₈Ti₀.₂O₁.₃₇N₀.₁₅ on 4H-SiC", "family": "amorphous insulators on GaN and silicon carbide", "design": {"channel": "4H-SiC", "host": "La", "guest": "Ti", "share": 0.2, "nitrogen": 0.1}, "what": "one cell of amorphous La₀.₈Ti₀.₂O₁.₃₇N₀.₁₅", "formula": "La32Ti8N6O55", "method": "Quenched from the melt with the learned potential PET-MAD, which also gave the vibrations, and relaxed with its cell in r²SCAN (our DFT code). The gap with vibrations is from one snapshot, so its difference from the gap at rest is noisy. A gap is at Γ. It passes over one filled level for every 20 anions, and up to as many empty ones that are spread over fewer than ten atoms. The optical permittivity is from r²SCAN in VASP.", "check_against_measurements": {"summary": "Barriers for holes were compared with 18 photoemission values from three groups, mostly of simple oxides on GaN. A change of insulator within one group's values was 0.63 eV off, against 1.03 eV for predicting no change, but among the metal oxides alone it was hardly better than predicting no change. Barriers for electrons failed the same check (1.6 eV off, no better than no change), and oxynitrides, the interface's own dipole and the other properties are unchecked.", "properties": {"barrier for holes": {"bar": "missed, with an error in a change of 0.63 eV, where 0.5 was allowed and predicting no change gives 1.03", "least_change_taken_as_resolved": "0.65 eV"}}, "failed": {"barrier for electrons": "an error in a change of 1.63 eV, against a bar of 0.50 and 1.60 for predicting no change"}}, "known_limit": "Against 12 measured cases on GaN and SiC, ten of this method's conduction edges were within about 0.8 eV, as often high as low. MgO's was about 3 eV too low, and that of an oxide of Al and Ti 1.5 eV too high. So a change in the barrier for electrons between insulators was no better than predicting none.", "caveats": ["By our own rule, a cell is partly crystallised if its cations' strongest Bragg peak is over half a perfect crystal's. Glassy ones have 0.15 to 0.4 of it, and some lie between.", "The hybrid's gaps of these glasses can miss those of real films by about 2 eV either way. Silica's is 9.9 eV against a measured 8.9 (Afanas'ev and Stesmans, 2000), and MgO's barriers on GaN are 2.3 eV for holes and 0.1 for electrons, against a measured 1.2 and 2.8 (Supardan and colleagues, 2019)."], "quench_ps": 14.1, "partly_crystallised": false, "density_g_cm3": 5.323, "optical_permittivity_zz": 4.131, "gap_ev": {"r2scan": 3.093, "hse06": 3.881, "dielectric_dependent_pbe0": 4.558, "dielectric_dependent_pbe0_with_vibrations": 4.331}, "cations": {"La": {"anions_around": 6.031, "median_bond_angstrom": 2.458}, "Ti": {"anions_around": 4.25, "median_bond_angstrom": 1.855}}, "largest_force_left_ev_angstrom": 0.011, "structure_from_learned_potential": {"lattice_angstrom": [[12.126, 0.0, 0.0], [0.0, 12.126, 0.0], [0.0, 0.0, 12.126]], "sites_fractional": [["O", 0.7162, 0.8348, 0.0574], ["O", 0.1576, 0.0511, 0.0111], ["O", 0.4926, 0.981, 0.7585], ["O", 0.041, 0.6332, 0.6781], ["La", 0.3996, 0.7779, 0.5731], ["O", 0.2167, 0.3071, 0.7728], ["O", 0.2342, 0.4442, 0.5559], ["O", 0.4759, 0.6869, 0.1207], ["N", 0.1654, 0.5455, 0.8526], ["La", 0.3974, 0.647, 0.9456], ["La", 0.1193, 0.4794, 0.4181], ["O", 0.6973, 0.6041, 0.4919], ["O", 0.9249, 0.0823, 0.2533], ["La", 0.4994, 0.8738, 0.1681], ["O", 0.6581, 0.1085, 0.1852], ["O", 0.1465, 0.0255, 0.2386], ["La", 0.1266, 0.0223, 0.6334], ["O", 0.8544, 0.8838, 0.5113], ["Ti", 0.8068, 0.0135, 0.5754], ["O", 0.6378, 0.4634, 0.2742], ["La", 0.344, 0.0358, 0.8579], ["Ti", 0.0332, 0.5297, 0.7857], ["Ti", 0.2928, 0.2853, 0.2856], ["La", 0.5566, 0.156, 0.0276], ["O", 0.6772, 0.282, 0.9389], ["La", 0.5212, 0.0781, 0.6023], ["La", 0.3111, 0.5148, 0.7102], ["Ti", 0.0475, 0.0289, 0.9096], ["O", 0.0608, 0.0274, 0.4494], ["O", 0.7953, 0.7588, 0.8115], ["Ti", 0.9989, 0.6819, 0.2502], ["N", 0.0093, 0.8326, 0.2974], ["O", 0.1657, 0.9655, 0.814], ["La", 0.8231, 0.507, 0.3725], ["La", 0.681, 0.2726, 0.296], ["O", 0.9492, 0.3968, 0.4819], ["La", 0.1756, 0.8658, 0.1146], ["La", 0.0223, 0.7795, 0.5103], ["La", 0.077, 0.1894, 0.1281], ["Ti", 0.0226, 0.9821, 0.3119], ["O", 0.5094, 0.5155, 0.6532], ["La", 0.6216, 0.8853, 0.8652], ["N", 0.9588, 0.9011, 0.9137], ["O", 0.0229, 0.1376, 0.7921], ["La", 0.8006, 0.3373, 0.6161], ["La", 0.6568, 0.6308, 0.7166], ["La", 0.8066, 0.4258, 0.9396], ["La", 0.6732, 0.8095, 0.4561], ["O", 0.9417, 0.1158, 0.0012], ["O", 0.7258, 0.5693, 0.9989], ["O", 0.1394, 0.5913, 0.2525], ["O", 0.8719, 0.1513, 0.5603], ["O", 0.4664, 0.2738, 0.6163], ["O", 0.7015, 0.05, 0.955], ["O", 0.45, 0.9383, 0.4763], ["O", 0.9735, 0.3786, 0.7582], ["N", 0.322, 0.8388, 0.2403], ["O", 0.7288, 0.4452, 0.7651], ["O", 0.9852, 0.6228, 0.4059], ["O", 0.2608, 0.7865, 0.9632], ["La", 0.3388, 0.6274, 0.2523], ["La", 0.8637, 0.7203, 0.0041], ["O", 0.4225, 0.2126, 0.8983], ["O", 0.303, 0.2484, 0.1416], ["La", 0.5322, 0.4895, 0.4651], ["O", 0.9478, 0.5623, 0.9095], ["O", 0.2062, 0.8583, 0.5325], ["Ti", 0.8872, 0.8721, 0.7756], ["Ti", 0.0797, 0.2701, 0.7365], ["O", 0.14, 0.299, 0.3171], ["O", 0.3371, 0.1748, 0.3794], ["O", 0.2969, 0.5262, 0.0753], ["O", 0.4186, 0.6428, 0.4324], ["O", 0.3497, 0.4149, 0.333], ["O", 0.009, 0.8642, 0.6853], ["O", 0.4759, 0.9795, 0.9993], ["O", 0.624, 0.7862, 0.2799], ["O", 0.043, 0.7198, 0.0933], ["O", 0.6781, 0.0165, 0.5059], ["La", 0.9751, 0.2201, 0.412], ["La", 0.2945, 0.2585, 0.5582], ["O", 0.6884, 0.3521, 0.4699], ["O", 0.3143, 0.7038, 0.7322], ["O", 0.6815, 0.2094, 0.703], ["N", 0.8657, 0.6234, 0.2063], ["La", 0.8026, 0.1466, 0.8359], ["O", 0.0973, 0.2271, 0.5948], ["La", 0.5483, 0.341, 0.7778], ["La", 0.1527, 0.766, 0.8055], ["La", 0.8024, 0.002, 0.1106], ["La", 0.6566, 0.6274, 0.1691], ["N", 0.7896, 0.9815, 0.729], ["O", 0.5858, 0.7805, 0.6198], ["O", 0.552, 0.7117, 0.8568], ["O", 0.3055, 0.0845, 0.6453], ["La", 0.1092, 0.5376, 0.0524], ["O", 0.8529, 0.3141, 0.2845], ["O", 0.414, 0.459, 0.8673], ["La", 0.2923, 0.3487, 0.9662], ["La", 0.2881, 0.9709, 0.3835], ["O", 0.0975, 0.3452, 0.0291]]}, "structure_after_r2scan": {"lattice_angstrom": [[12.108, -0.207, -0.011], [-0.207, 11.965, 0.036], [-0.011, 0.036, 12.476]], "sites_fractional": [["O", 0.7349, 0.825, 0.0548], ["O", 0.1749, 0.0431, 0.0028], ["O", 0.5017, 0.9927, 0.7883], ["O", 0.0187, 0.6356, 0.7051], ["La", 0.3856, 0.7487, 0.5448], ["O", 0.2278, 0.3088, 0.7655], ["O", 0.2473, 0.4537, 0.5492], ["O", 0.4821, 0.6966, 0.1261], ["N", 0.1653, 0.5538, 0.8575], ["La", 0.4023, 0.6545, 0.951], ["La", 0.1228, 0.4781, 0.4163], ["O", 0.6972, 0.6288, 0.4748], ["O", 0.9303, 0.0825, 0.2454], ["La", 0.4847, 0.8828, 0.2015], ["O", 0.6306, 0.0996, 0.2162], ["O", 0.1506, 0.0177, 0.2316], ["La", 0.125, 0.0225, 0.6267], ["O", 0.8353, 0.899, 0.5271], ["Ti", 0.7949, 0.0271, 0.5956], ["O", 0.637, 0.4621, 0.2838], ["La", 0.3507, 0.0059, 0.8966], ["Ti", 0.0292, 0.5251, 0.7996], ["Ti", 0.291, 0.2896, 0.2802], ["La", 0.5613, 0.1572, 0.049], ["O", 0.6731, 0.2791, 0.9457], ["La", 0.4962, 0.0319, 0.6091], ["La", 0.3105, 0.5122, 0.7147], ["Ti", 0.0641, 0.0257, 0.8993], ["O", 0.0553, 0.0122, 0.4415], ["O", 0.7923, 0.7569, 0.8125], ["Ti", 0.9982, 0.6746, 0.2477], ["N", 0.9868, 0.8321, 0.2871], ["O", 0.1831, 0.9732, 0.7989], ["La", 0.8194, 0.5019, 0.3755], ["La", 0.6543, 0.2593, 0.3351], ["O", 0.955, 0.3956, 0.4764], ["La", 0.1766, 0.861, 0.1091], ["La", 0.0053, 0.79, 0.4977], ["La", 0.0884, 0.1779, 0.1192], ["Ti", 0.0227, 0.9794, 0.3021], ["O", 0.4773, 0.5685, 0.6165], ["La", 0.6364, 0.8904, 0.8884], ["N", 0.9812, 0.8883, 0.8966], ["O", 0.0375, 0.1362, 0.7828], ["La", 0.8057, 0.347, 0.6252], ["La", 0.6312, 0.6492, 0.7065], ["La", 0.7668, 0.4487, 0.9258], ["La", 0.6586, 0.8273, 0.4532], ["O", 0.969, 0.1104, 0.9864], ["O", 0.7098, 0.5873, 0.0123], ["O", 0.1332, 0.576, 0.2461], ["O", 0.8773, 0.1549, 0.5656], ["O", 0.4686, 0.2381, 0.6273], ["O", 0.7112, 0.0517, 0.993], ["O", 0.4546, 0.918, 0.4378], ["O", 0.9842, 0.3762, 0.7457], ["N", 0.3056, 0.8258, 0.2393], ["O", 0.699, 0.4629, 0.7536], ["O", 0.991, 0.6246, 0.401], ["O", 0.2786, 0.8071, 0.9516], ["La", 0.3361, 0.6205, 0.2395], ["La", 0.8761, 0.7209, 0.9978], ["O", 0.4267, 0.2034, 0.9178], ["O", 0.3063, 0.253, 0.141], ["La", 0.5348, 0.5036, 0.4493], ["O", 0.9433, 0.5432, 0.9239], ["O", 0.1967, 0.8382, 0.5145], ["Ti", 0.8914, 0.8684, 0.7712], ["Ti", 0.0908, 0.2696, 0.725], ["O", 0.1392, 0.2932, 0.3139], ["O", 0.3463, 0.1825, 0.3673], ["O", 0.2997, 0.5262, 0.0678], ["O", 0.455, 0.6609, 0.3873], ["O", 0.3459, 0.4221, 0.3323], ["O", 0.008, 0.8646, 0.6737], ["O", 0.4841, 0.9731, 0.0313], ["O", 0.6614, 0.8345, 0.2672], ["O", 0.0474, 0.7123, 0.0945], ["O", 0.6661, 0.0394, 0.524], ["La", 0.9693, 0.2155, 0.4108], ["La", 0.309, 0.2606, 0.5424], ["O", 0.6836, 0.3702, 0.4892], ["O", 0.3064, 0.7057, 0.7128], ["O", 0.7138, 0.2224, 0.7278], ["N", 0.8673, 0.6113, 0.2077], ["La", 0.8165, 0.147, 0.8672], ["O", 0.1134, 0.2261, 0.5872], ["La", 0.5467, 0.3051, 0.7844], ["La", 0.1554, 0.7665, 0.7939], ["La", 0.7699, 0.9774, 0.1629], ["La", 0.6639, 0.6449, 0.1791], ["N", 0.7965, 0.9874, 0.748], ["O", 0.5586, 0.8089, 0.6122], ["O", 0.5473, 0.7223, 0.8522], ["O", 0.3026, 0.0636, 0.5701], ["La", 0.1052, 0.5243, 0.0546], ["O", 0.825, 0.2948, 0.3146], ["O", 0.4279, 0.4582, 0.8579], ["La", 0.3018, 0.3458, 0.9634], ["La", 0.2804, 0.9707, 0.3866], ["O", 0.1137, 0.3355, 0.0224]]}, "run_times": ["r²SCAN and HSE06 on the channel's crystal in our DFT code (8 atoms): 8 s on 16 vCPUs (Intel Xeon).", "melt, quench and vibrations of the glass with PET-MAD, 6 runs (101 atoms): 1,390 to 2,125 s each on 4 vCPUs (AMD EPYC).", "r²SCAN relaxation of the glass in our DFT code, 6 runs (101 atoms): 418 to 1,112 s each on 16 vCPUs (AMD EPYC, Intel Xeon).", "levels of the glass in our DFT code, once with HSE06 and twice with dielectric-dependent PBE0, 6 runs (101 atoms): 565 to 717 s each on 16 vCPUs (Intel Xeon).", "melt and quench of the insulator on the channel with PET-MAD, 10 runs (268 atoms): 666 to 2,121 s each on 16 vCPUs (AMD EPYC, Intel Xeon).", "r²SCAN relaxation of the stack in our DFT code, 10 runs (364 atoms): 307 to 1,078 s each on 16 vCPUs (Intel Xeon)."]}